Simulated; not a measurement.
{"series": "Atoms on a site of S, beside a vacancy on a site of S across the layer, in monolayer HfS₂", "what_changes": "what is put in", "about": "These values are gathered from the members' own records, and the series may have further members that aren't given here. A pair of members is compared in the methods that have both. The methods disagree on it if two put it in opposite orders, each by more than any stated margin, and it's otherwise too close to tell if one is within that margin. Signs are counted likewise. A percentage is null where the mean size is within the margin. Agreement between methods doesn't show that they're right.", "quantities": [{"quantity": "the neutral defect's formation energy, with every element from its own phase, in eV", "methods_and_checks": ["Plane-wave DFT, of single defects or pairs in free-standing monolayers, in cells of 72 to 252 sites at Γ, with no spin–orbit coupling. Each charge's lowest shape and spin was searched for, and charged cells are corrected to a lone defect. HSE06, r²SCAN+rVV10 and rev-vdW-DF2 are relaxed on their own lattices. The screened hybrid, whose exact exchange follows the sheet's screening, is a single point on HSE06's structure. X_Y is X on a site of Y, v a vacancy, ad an adatom and i an interstitial. The levels missed their lab check, by about 15% of the gap against 12 that were measured on substrates, and ordered those no better than chance. HSE06's type of doping was right in 24 of 26 cases. No formation energy was checked against a measurement."], "members": [{"member": "v_S–v_S(across)", "note": "A carrier spreads over the cell, so this value depends on the cell's size. In r²SCAN+rVV10 it moves by +0.22 eV from Γ to the zone's boundary.", "HSE06": 8.13, "r²SCAN+rVV10": 8.07, "rev-vdW-DF2": 7.15}, {"member": "C_S–v_S(across)", "HSE06": 6.82, "r²SCAN+rVV10": 6.9, "rev-vdW-DF2": 6.39}, {"member": "N_S–v_S(across)", "note": "A carrier spreads over the cell, so this value depends on the cell's size. In r²SCAN+rVV10 it moves by +0.18 eV from Γ to the zone's boundary.", "HSE06": 4.12, "r²SCAN+rVV10": 3.91, "rev-vdW-DF2": 3.4}, {"member": "O_S–v_S(across)", "note": "A carrier spreads over the cell, so this value depends on the cell's size. In r²SCAN+rVV10 it moves by +0.27 eV from Γ to the zone's boundary.", "HSE06": 1.77, "r²SCAN+rVV10": 1.41, "rev-vdW-DF2": 0.74}, {"member": "F_S–v_S(across)", "note": "A carrier spreads over the cell, so this value depends on the cell's size. In r²SCAN+rVV10 it moves by +0.31 eV from Γ to the zone's boundary.", "HSE06": 2.35, "r²SCAN+rVV10": 1.95, "rev-vdW-DF2": 1.22}, {"member": "P_S–v_S(across)", "note": "A carrier spreads over the cell, so this value depends on the cell's size. In r²SCAN+rVV10 it moves by +0.14 eV from Γ to the zone's boundary.", "HSE06": 5.48, "r²SCAN+rVV10": 5.54, "rev-vdW-DF2": 4.97}, {"member": "Cl_S–v_S(across)", "note": "A carrier spreads over the cell, so this value depends on the cell's size. In r²SCAN+rVV10 it moves by +0.19 eV from Γ to the zone's boundary. At the charge 0 the same atoms were 0.1 eV lower as another defect, in r²SCAN+rVV10, which isn't counted.", "HSE06": 4.44, "r²SCAN+rVV10": 3.99, "rev-vdW-DF2": 3.28}, {"member": "Se_S–v_S(across)", "note": "A carrier spreads over the cell, so this value depends on the cell's size. In r²SCAN+rVV10 it moves by +0.25 eV from Γ to the zone's boundary.", "HSE06": 4.39, "r²SCAN+rVV10": 4.33, "rev-vdW-DF2": 3.77}, {"member": "Hf_S–v_S(across)", "note": "The defect overlaps its images, so this value depends on the cell's size. In r²SCAN+rVV10 it moves by +0.13 eV from Γ to the zone's boundary.", "HSE06": 9.27, "r²SCAN+rVV10": 9.41, "rev-vdW-DF2": 8.4}], "agreement": {"margin": 0.1, "all methods": {"on_each_member's_sign": {"agree": 9, "disagree": 0}, "on_each_pair's_order": {"agree": 34, "disagree": 1, "too_close_to_tell": 1}}, "r²SCAN+rVV10 against HSE06": {"on_each_member's_sign": {"agree": 9, "disagree": 0}, "on_each_pair's_order": {"agree": 34, "disagree": 0, "too_close_to_tell": 2}, "mean_difference": -0.14, "mean_absolute_difference_as_percent_of_the_mean_size": 3.9, "mean_absolute_difference_in_changes_between_members_as_percent_of_their_mean_size": 8.9}, "rev-vdW-DF2 against HSE06": {"on_each_member's_sign": {"agree": 9, "disagree": 0}, "on_each_pair's_order": {"agree": 34, "disagree": 1, "too_close_to_tell": 1}, "mean_difference": -0.828, "mean_absolute_difference_as_percent_of_the_mean_size": 15.9, "mean_absolute_difference_in_changes_between_members_as_percent_of_their_mean_size": 10.9}}}, {"quantity": "the (+1/0) level, in eV above the middle of each method's own gap", "methods_and_checks": ["Plane-wave DFT, of single defects or pairs in free-standing monolayers, in cells of 72 to 252 sites at Γ, with no spin–orbit coupling. Each charge's lowest shape and spin was searched for, and charged cells are corrected to a lone defect. HSE06, r²SCAN+rVV10 and rev-vdW-DF2 are relaxed on their own lattices. The screened hybrid, whose exact exchange follows the sheet's screening, is a single point on HSE06's structure. X_Y is X on a site of Y, v a vacancy, ad an adatom and i an interstitial. The levels missed their lab check, by about 15% of the gap against 12 that were measured on substrates, and ordered those no better than chance. HSE06's type of doping was right in 24 of 26 cases. No formation energy was checked against a measurement."], "members": [{"member": "v_S–v_S(across)", "note": "HSE06's gap is 2.18 eV. A carrier spreads over the cell, so this is a shallow, band-like level whose depth is mostly set by the cell's size, above all in the screened hybrid. In r²SCAN+rVV10 it moves by +0.03 eV from Γ to the zone's boundary.", "HSE06": 0.82, "screened hybrid": 0.85, "r²SCAN+rVV10": 0.58, "rev-vdW-DF2": 0.39}, {"member": "C_S–v_S(across)", "note": "HSE06's gap is 2.18 eV. In HSE06 the charge +1 is never the lowest (negative U).", "HSE06": -0.5, "screened hybrid": -0.51, "r²SCAN+rVV10": -0.55, "rev-vdW-DF2": -0.63}, {"member": "N_S–v_S(across)", "note": "HSE06's gap is 2.18 eV. A carrier spreads over the cell, so this is a shallow, band-like level whose depth is mostly set by the cell's size, above all in the screened hybrid. In r²SCAN+rVV10 it moves by +0.08 eV from Γ to the zone's boundary.", "HSE06": 0.83, "screened hybrid": 0.86, "r²SCAN+rVV10": 0.6, "rev-vdW-DF2": 0.4}, {"member": "O_S–v_S(across)", "note": "HSE06's gap is 2.18 eV. A carrier spreads over the cell, so this is a shallow, band-like level whose depth is mostly set by the cell's size, above all in the screened hybrid. In r²SCAN+rVV10 it moves by +0.08 eV from Γ to the zone's boundary.", "HSE06": 0.84, "screened hybrid": 0.96, "r²SCAN+rVV10": 0.59, "rev-vdW-DF2": 0.4}, {"member": "F_S–v_S(across)", "note": "HSE06's gap is 2.18 eV. A carrier spreads over the cell, so this is a shallow, band-like level whose depth is mostly set by the cell's size, above all in the screened hybrid. In r²SCAN+rVV10 it moves by +0.08 eV from Γ to the zone's boundary.", "HSE06": 0.82, "screened hybrid": 0.85, "r²SCAN+rVV10": 0.58, "rev-vdW-DF2": 0.38}, {"member": "P_S–v_S(across)", "note": "HSE06's gap is 2.18 eV. A carrier spreads over the cell, so this is a shallow, band-like level whose depth is mostly set by the cell's size, above all in the screened hybrid. In r²SCAN+rVV10 it moves by +0.08 eV from Γ to the zone's boundary.", "HSE06": 0.82, "screened hybrid": 0.85, "r²SCAN+rVV10": 0.58, "rev-vdW-DF2": 0.39}, {"member": "Cl_S–v_S(across)", "note": "HSE06's gap is 2.18 eV. A carrier spreads over the cell, so this is a shallow, band-like level whose depth is mostly set by the cell's size, above all in the screened hybrid. In r²SCAN+rVV10 it moves by +0.05 eV from Γ to the zone's boundary. At the charge +1, r²SCAN+rVV10 has another shape or spin than HSE06, and rev-vdW-DF2 starts from that. At the charge 0 the same atoms were 0.1 eV lower as another defect, in r²SCAN+rVV10, which isn't counted.", "HSE06": 0.83, "screened hybrid": 0.87, "r²SCAN+rVV10": 0.58, "rev-vdW-DF2": 0.4}, {"member": "Se_S–v_S(across)", "note": "HSE06's gap is 2.18 eV. A carrier spreads over the cell, so this is a shallow, band-like level whose depth is mostly set by the cell's size, above all in the screened hybrid. In r²SCAN+rVV10 it moves by +0.09 eV from Γ to the zone's boundary.", "HSE06": 0.82, "screened hybrid": 0.85, "r²SCAN+rVV10": 0.58, "rev-vdW-DF2": 0.38}, {"member": "Hf_S–v_S(across)", "note": "HSE06's gap is 2.18 eV.", "HSE06": 0.61, "screened hybrid": 0.62, "r²SCAN+rVV10": 0.5, "rev-vdW-DF2": 0.34}], "agreement": {"margin": 0.1, "all methods": {"on_each_member's_sign": {"agree": 9, "disagree": 0}, "on_each_pair's_order": {"agree": 8, "disagree": 0, "too_close_to_tell": 28}}, "screened hybrid against HSE06": {"on_each_member's_sign": {"agree": 9, "disagree": 0}, "on_each_pair's_order": {"agree": 15, "disagree": 0, "too_close_to_tell": 21}, "mean_difference": 0.0344, "mean_absolute_difference_as_percent_of_the_mean_size": 4.8, "mean_absolute_difference_in_changes_between_members_as_percent_of_their_mean_size": 10.1}, "r²SCAN+rVV10 against HSE06": {"on_each_member's_sign": {"agree": 9, "disagree": 0}, "on_each_pair's_order": {"agree": 8, "disagree": 0, "too_close_to_tell": 28}, "mean_difference": -0.206, "mean_absolute_difference_as_percent_of_the_mean_size": 26.9, "mean_absolute_difference_in_changes_between_members_as_percent_of_their_mean_size": 20.5}, "rev-vdW-DF2 against HSE06": {"on_each_member's_sign": {"agree": 9, "disagree": 0}, "on_each_pair's_order": {"agree": 8, "disagree": 0, "too_close_to_tell": 28}, "mean_difference": -0.382, "mean_absolute_difference_as_percent_of_the_mean_size": 49.9, "mean_absolute_difference_in_changes_between_members_as_percent_of_their_mean_size": 29.3}}}, {"quantity": "the (0/-1) level, in eV above the middle of each method's own gap", "methods_and_checks": ["Plane-wave DFT, of single defects or pairs in free-standing monolayers, in cells of 72 to 252 sites at Γ, with no spin–orbit coupling. Each charge's lowest shape and spin was searched for, and charged cells are corrected to a lone defect. HSE06, r²SCAN+rVV10 and rev-vdW-DF2 are relaxed on their own lattices. The screened hybrid, whose exact exchange follows the sheet's screening, is a single point on HSE06's structure. X_Y is X on a site of Y, v a vacancy, ad an adatom and i an interstitial. The levels missed their lab check, by about 15% of the gap against 12 that were measured on substrates, and ordered those no better than chance. HSE06's type of doping was right in 24 of 26 cases. No formation energy was checked against a measurement."], "members": [{"member": "v_S–v_S(across)", "note": "No such level was found in or near the gap."}, {"member": "C_S–v_S(across)", "note": "HSE06's gap is 2.18 eV.", "HSE06": 1.35, "screened hybrid": 1.28}, {"member": "N_S–v_S(across)", "note": "HSE06's gap is 2.18 eV. A carrier spreads over the cell at one of the two charges, so this value depends on the cell's size.", "HSE06": 1.4, "screened hybrid": 1.3}, {"member": "O_S–v_S(across)", "note": "No such level was found in or near the gap."}, {"member": "F_S–v_S(across)", "note": "No such level was found in or near the gap."}, {"member": "P_S–v_S(across)", "note": "HSE06's gap is 2.18 eV. A carrier spreads over the cell at one of the two charges, so this value depends on the cell's size.", "HSE06": 1.59, "screened hybrid": 1.5}, {"member": "Cl_S–v_S(across)", "note": "No such level was found in or near the gap."}, {"member": "Se_S–v_S(across)", "note": "No such level was found in or near the gap."}, {"member": "Hf_S–v_S(across)", "note": "HSE06's gap is 2.18 eV. The defect overlaps its images, so this value depends on the cell's size. In r²SCAN+rVV10 it moves by +0.14 eV from Γ to the zone's boundary. At the charge -1, r²SCAN+rVV10 has another shape or spin than HSE06, and rev-vdW-DF2 starts from that. At the charge -1 the carrier is lower when spread over the cell in r²SCAN+rVV10, where a higher state that holds it is counted.", "HSE06": 1.19, "screened hybrid": 1.22, "r²SCAN+rVV10": 1.14}], "agreement": {"margin": 0.1, "all methods": {"on_each_member's_sign": {"agree": 4, "disagree": 0}, "on_each_pair's_order": {"agree": 3, "disagree": 0, "too_close_to_tell": 3}}, "screened hybrid against HSE06": {"on_each_member's_sign": {"agree": 4, "disagree": 0}, "on_each_pair's_order": {"agree": 3, "disagree": 0, "too_close_to_tell": 3}, "mean_difference": -0.0575, "mean_absolute_difference_as_percent_of_the_mean_size": 5.2, "mean_absolute_difference_in_changes_between_members_as_percent_of_their_mean_size": 32.8}}}]}